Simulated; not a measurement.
{"formula": "Ni14RhCu", "space_group": "Amm2", "property": "magnetic ground state among collinear orders", "method": {"name": "r²SCAN", "program": "dft", "known_error": "On metals of V to Ni other than oxides and halides in our tests, it told rightly whether a magnet has a net moment or is an antiferromagnet in 82 of 96, made strong magnets' net moments 14% too large on average, and gave moments to 13 of 22 that have no magnetic order. Its competing phases and elements may have used any of our builds. Put on one zero, their energies agreed within 0.13 meV per atom in nine of ten, but about one magnetic run in fifty ended in another state."}, "notes": ["The moments are spins alone, and a site's is that within a sphere whose radius is about 0.4 of its atom's shortest bond.", "A label such as Ni1 counts that element's sites, in the structure's order.", "Moments that are too large can reverse the polarisation's sign, as they do in iron.", "In our tests r²SCAN made most magnetic metals' net moments too large, a few by over half. A weak moment can be several times too large, and even a large one may not be real."], "caution": "Some of these results are doubtful; see the notes after them.", "structure": {"cell": {"a": 8.123, "b": 4.965, "c": 8.616}, "sites": [["Ni", "2a", 0, 0, 0], ["Ni", "2a", 0, 0, 0.5005], ["Ni", "4c", 0.2472, 0, 0.1651], ["Ni", "4c", 0.2484, 0, 0.666], ["Ni", "4d", 0, 0.2505, 0.7492], ["Ni", "4e", 0.5, 0.2483, 0.082], ["Ni", "8f", 0.2454, 0.2485, 0.9172], ["Rh", "2b", 0.5, 0, 0.3323], ["Cu", "2b", 0.5, 0, 0.8325]], "relaxed_in": "r²SCAN", "starting_structure": "a calculated one from the Alexandria database"}, "values": {"magnetic_order": "ferromagnetic", "kind_of_order_is_decided_in_this_method": true, "net_moment_μB_per_formula_unit": 10.86, "magnetisation_T": 0.73, "site_moments_μB": {"Ni1": 0.75, "Ni2": 0.81, "Ni3": 0.82, "Ni4": 0.85, "Ni5": 0.8, "Ni6": 0.73, "Ni7": 0.79, "Rh": 0.68, "Cu": 0.04}, "spin_polarisation_at_fermi_level_percent": -76, "list_of_orders": [{"order": "parallel spins", "energy_meV_per_magnetic_atom": 0}, {"order": "no moments", "energy_meV_per_magnetic_atom": 108}]}, "ground_state": {"method": "r²SCAN", "program": "dft", "energy_above_hull_meV_per_atom": 35}, "notes_on_the_results": {"notes": ["By their coarse meshes of k-points, the list's energies can be several meV off.", "The polarisation is averaged over about 0.1 eV, and is negative since it favours the minority spin.", "This is the lowest state found from 13 collinear starts. The list's distances and energies, per Ni or Rh atom, are from rougher runs with fewer k-points, on the structure relaxed from parallel spins. With the two compared states relaxed and with the full k-points, the best other state lies 105 meV per Ni or Rh atom higher."]}}